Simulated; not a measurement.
{"formula": "Ta3MoZn8", "space_group": "P3m1", "property": "electric field gradients and quadrupole couplings", "method": {"name": "r²SCAN", "program": "dft", "known_error": "In our tests on 74 crystals, 83 quadrupole couplings of various elements lay typically 10% from the measured ones, and within 25% four times in five, though small ones can be far off."}, "notes": ["The gradients are for atoms at rest. Vzz is the tensor's principal value of largest size. A coupling is the size of eQVzz/h, for the isotope's tabulated quadrupole moment Q (Stone, IAEA, INDC(NDS)-0833, 2021). A site's number counts its element's sites in the structure's order.", "Spin–orbit coupling is left out, which can move the gradients at and beside Ta. In our tests it moved some heavy elements' by next to nothing, and Bi's in Bi₂Se₃ by over half."], "caution": "Some of these results are doubtful; see the notes after them.", "values": {"sites": {"Ta1": {"Vzz_1e21_V_per_m2": -6.05, "asymmetry": 0.0, "isotope": "181Ta", "quadrupole_coupling_size_MHz": 464, "highest_NQR_line_MHz": 99.4}, "Ta2": {"Vzz_1e21_V_per_m2": -3.77, "asymmetry": 0.0, "isotope": "181Ta", "quadrupole_coupling_size_MHz": 289, "highest_NQR_line_MHz": 61.9}, "Ta3": {"Vzz_1e21_V_per_m2": -1.39, "asymmetry": 0.0, "isotope": "181Ta", "quadrupole_coupling_size_MHz": 107, "highest_NQR_line_MHz": 22.9}, "Mo": {"Vzz_1e21_V_per_m2": -1.29, "asymmetry": 0.0, "isotope": "95Mo", "quadrupole_coupling_size_MHz": 0.686, "highest_NQR_line_MHz": 0.206}, "Zn1": {"Vzz_1e21_V_per_m2": 4.13, "asymmetry": 0.0, "Vzz_axis": "along c", "isotope": "67Zn", "quadrupole_coupling_size_MHz": 12.2, "highest_NQR_line_MHz": 3.65}, "Zn2": {"Vzz_1e21_V_per_m2": 3.46, "asymmetry": 0.0, "Vzz_axis": "along c", "isotope": "67Zn", "quadrupole_coupling_size_MHz": 10.2, "highest_NQR_line_MHz": 3.06}, "Zn3": {"Vzz_1e21_V_per_m2": 4.22, "asymmetry": 0.37, "Vzz_axis": "at right angles to c", "isotope": "67Zn", "quadrupole_coupling_size_MHz": 12.5, "highest_NQR_line_MHz": 3.64}, "Zn4": {"Vzz_1e21_V_per_m2": 4.42, "asymmetry": 0.11, "Vzz_axis": "at right angles to c", "isotope": "67Zn", "quadrupole_coupling_size_MHz": 13.0, "highest_NQR_line_MHz": 3.9}}}, "structure": {"cell": {"a": 4.974, "c": 8.012}, "sites": [["Ta", "1a", 0, 0, 0], ["Ta", "1a", 0, 0, 0.3676], ["Ta", "1b", "1/3", "2/3", 0.5085], ["Mo", "1b", "1/3", "2/3", 0.8684], ["Zn", "1c", "2/3", "1/3", 0.4358], ["Zn", "1c", "2/3", "1/3", 0.9359], ["Zn", "3d", 0.4943, 0.5057, 0.1854], ["Zn", "3d", 0.8386, 0.1614, 0.6868]], "relaxed_in": "r²SCAN", "starting_structure": "a guess, made by putting other elements into another crystal's structure, and relaxing or resizing it with learned potentials"}, "ground_state": {"method": "r²SCAN", "program": "dft", "energy_above_hull_meV_per_atom": 0, "magnetic_order": "none"}, "notes_on_the_results": {"notes": ["At Ta1, Ta2, Ta3 and Mo, a coarser mesh of k-points may change the gradient by up to a quarter, or by 0.04 × 10²¹ V/m² where it is small."]}, "run_times": {"this_property": ["r²SCAN single point with electric field gradients (12 atoms, 1,352 k-points): 25 s on 16 vCPUs (AMD EPYC).", "r²SCAN single point with electric field gradients (12 atoms, 600 k-points): 46 s on 4 vCPUs (AMD EPYC).", "Together these used 9.7 vCPU-minutes."]}}